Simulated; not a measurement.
{"formula": "Na2Al(CO3)(PO4)", "space_group": "P2_1/m", "property": "electric field gradients and quadrupole couplings", "method": {"name": "r²SCAN", "program": "dft", "known_error": "In our tests on 74 crystals, 83 quadrupole couplings of various elements lay typically 10% from the measured ones, and within 25% four times in five, though small ones can be far off."}, "notes": ["The gradients are for atoms at rest. Vzz is the tensor's principal value of largest size. A coupling is the size of eQVzz/h, for the isotope's tabulated quadrupole moment Q (Stone, IAEA, INDC(NDS)-0833, 2021). A site's number counts its element's sites in the structure's order.", "The remaining notes are on the crystal's structure and ground state.", "The gap in r²SCAN is typically 20 to 30% too narrow, by our tests."], "caution": "Some of these results are doubtful; see the notes after them.", "values": {"sites": {"Na": {"Vzz_1e21_V_per_m2": 1.22, "asymmetry": 0.5, "isotope": "23Na", "quadrupole_coupling_size_MHz": 3.08, "highest_NQR_line_MHz": 1.6}, "Al": {"Vzz_1e21_V_per_m2": 0.6, "asymmetry": 0.82, "Vzz_axis": "along b (towards a neighbouring O)", "isotope": "27Al", "quadrupole_coupling_size_MHz": 2.11, "highest_NQR_line_MHz": 0.575}, "C": {"Vzz_1e21_V_per_m2": 2.96, "asymmetry": 0.35}, "P": {"Vzz_1e21_V_per_m2": -1.8, "asymmetry": 0.09}, "O1": {"Vzz_1e21_V_per_m2": 11.8, "asymmetry": 0.47, "isotope": "17O", "quadrupole_coupling_size_MHz": 7.31, "highest_NQR_line_MHz": 2.11}, "O2": {"Vzz_1e21_V_per_m2": -13.0, "asymmetry": 0.77, "isotope": "17O", "quadrupole_coupling_size_MHz": 8.03, "highest_NQR_line_MHz": 2.21}, "O3": {"Vzz_1e21_V_per_m2": 10.0, "asymmetry": 0.44, "isotope": "17O", "quadrupole_coupling_size_MHz": 6.22, "highest_NQR_line_MHz": 1.8}, "O4": {"Vzz_1e21_V_per_m2": 12.3, "asymmetry": 0.33, "isotope": "17O", "quadrupole_coupling_size_MHz": 7.62, "highest_NQR_line_MHz": 2.24}, "O5": {"Vzz_1e21_V_per_m2": 9.99, "asymmetry": 0.27, "isotope": "17O", "quadrupole_coupling_size_MHz": 6.18, "highest_NQR_line_MHz": 1.83}, "O6": {"Vzz_1e21_V_per_m2": 9.97, "asymmetry": 0.18, "isotope": "17O", "quadrupole_coupling_size_MHz": 6.17, "highest_NQR_line_MHz": 1.84}}}, "structure": {"cell": {"a": 5.118, "b": 6.324, "c": 8.819, "beta": 91.93}, "sites": [["Na", "4f", 0.231, 0.0074, 0.2755], ["Al", "2e", 0.2161, 0.25, 0.8525], ["C", "2e", 0.2843, 0.25, 0.5881], ["P", "2e", 0.7232, 0.25, 0.0689], ["O", "2e", 0.0532, 0.25, 0.6444], ["O", "2e", 0.3307, 0.25, 0.4508], ["O", "2e", 0.4251, 0.25, 0.0283], ["O", "2e", 0.4679, 0.25, 0.6962], ["O", "2e", 0.8769, 0.25, 0.9216], ["O", "4f", 0.2067, 0.5528, 0.838]], "relaxed_in": "r²SCAN", "starting_structure": "a calculated one from the Materials Project"}, "ground_state": {"method": "r²SCAN", "program": "dft", "energy_above_hull_meV_per_atom": 8, "magnetic_order": "none"}, "notes_on_the_results": {"notes": ["By Löwdin's projections, Al's p orbital along the axis of Vzz holds 0.43 electrons, and the two across it 0.41 each on average. These counts move charge from anions to cations, so they compare only between sites with like neighbours, and to about 0.03 electron. In our tests an imbalance of under 0.2 electron followed the gradient poorly.", "Where the asymmetry is near 1, Vzz's sign and axis say little."]}, "run_times": {"this_property": ["r²SCAN single point with electric field gradients (24 atoms, 144 k-points): 13 s on 16 vCPUs (Intel Xeon).", "r²SCAN single point (24 atoms, 144 k-points): 20 s on 16 vCPUs (Intel Xeon).", "Together these used 8.8 vCPU-minutes."]}}